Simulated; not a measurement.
{"formula": "C11H15N3O5", "space_group": "P-1", "property": "relaxed structure and formation energy", "method": {"name": "r²SCAN+rVV10", "program": "dft", "known_error": "On molecular and organic crystals with hydrogen in our tests, none with a Hubbard U, it put 14 formation energies 0.1 eV per atom below their measured enthalpies, and made volumes 5% too small, on average. Its competing phases and elements may have used any of our builds. Put on one zero, their energies agreed within 0.13 meV per atom in nine of ten, but about one magnetic run in fifty ended in another state."}, "notes": ["The hull is built from a list of measured and predicted phases of these elements, in the same method. Most of those were relaxed by a learned potential and then loosely by DFT, which in a few left the potential's cell as it was.", "The formation energy leaves out zero-point energy, which matters with so much hydrogen, and in our tests those of compounds rich in N–H bonds lay 0.06 to 0.19 eV per atom below their measured enthalpies.", "The cohesive energy is relative to free atoms, and not to free molecules.", "An organic compound can lie far above the hull and still keep, since its bonds change only over high barriers.", "The groups are judged by their atoms' distances, and leave out bonds to metals.", "A label such as C1 counts that element's sites, in the structure's order.", "The formation energy is relative to graphite, H₂ molecules, O₂ molecules and N₂ molecules.", "Our list of phases has no other structure of this formula, so none was compared.", "In a crystal of molecules, the gap in r²SCAN+rVV10 was typically 35 to 45% narrower than by G₀W₀ in our tests."], "structure": {"cell": {"a": 5.014, "b": 7.92, "c": 15.79, "alpha": 78.69, "beta": 82.66, "gamma": 73.64}, "sites": [["C", "2i", 0.0163, 0.4378, 0.2168], ["C", "2i", 0.0576, 0.5801, 0.1398], ["C", "2i", 0.047, 0.1934, 0.6631], ["C", "2i", 0.1067, 0.271, 0.579], ["C", "2i", 0.1554, 0.3796, 0.9252], ["C", "2i", 0.1915, 0.9793, 0.7966], ["C", "2i", 0.256, 0.0597, 0.7052], ["C", "2i", 0.2717, 0.5138, 0.7363], ["C", "2i", 0.304, 0.6311, 0.6502], ["C", "2i", 0.4429, 0.9068, 0.4233], ["C", "2i", 0.484, 0.9929, 0.3393], ["H", "2i", 0.0582, 0.7044, 0.1599], ["H", "2i", 0.0517, 0.6257, 0.4559], ["H", "2i", 0.0477, 0.3111, 0.1945], ["H", "2i", 0.1573, 0.7626, 0.3043], ["H", "2i", 0.1726, 0.4184, 0.2625], ["H", "2i", 0.2124, 0.9249, 0.9597], ["H", "2i", 0.2606, 0.5363, 0.1041], ["H", "2i", 0.2439, 0.9429, 0.4604], ["H", "2i", 0.328, 0.3761, 0.7242], ["H", "2i", 0.3138, 0.0995, 0.3119], ["H", "2i", 0.3545, 0.198, 0.0118], ["H", "2i", 0.3205, 0.7216, 0.9368], ["H", "2i", 0.4309, 0.5195, 0.7762], ["H", "2i", 0.4194, 0.3312, 0.4452], ["H", "2i", 0.4001, 0.0627, 0.1746], ["O", "2i", 0.0487, 0.0205, 0.1737], ["O", "2i", 0.1191, 0.7552, 0.6185], ["O", "2i", 0.2018, 0.216, 0.9702], ["O", "2i", 0.2748, 0.4874, 0.9365], ["O", "2i", 0.4407, 0.4163, 0.3871], ["N", "2i", 0.3577, 0.2231, 0.5369], ["N", "2i", 0.3764, 0.838, 0.9326], ["N", "2i", 0.4125, 0.9099, 0.8445]], "relaxed_in": "r²SCAN+rVV10", "before_relaxation": {"source": "a measured one from the Crystallography Open Database", "space_group": "P-1", "cell": {"a": 5.064, "b": 8.15, "c": 16.311, "alpha": 76.67, "beta": 81.84, "gamma": 73.05}, "sites": [["C", "2i", 0.0055, 0.4488, 0.2134], ["C", "2i", 0.0397, 0.5911, 0.1366], ["C", "2i", 0.0558, 0.1926, 0.6594], ["C", "2i", 0.1137, 0.271, 0.5771], ["C", "2i", 0.1668, 0.3733, 0.927], ["C", "2i", 0.1974, 0.9775, 0.7902], ["C", "2i", 0.2614, 0.0599, 0.7008], ["C", "2i", 0.2766, 0.5037, 0.7382], ["C", "2i", 0.3043, 0.6246, 0.6545], ["C", "2i", 0.4422, 0.9045, 0.4256], ["C", "2i", 0.4822, 0.9905, 0.3433], ["H", "2i", 0.0217, 0.7007, 0.156], ["H", "2i", 0.0289, 0.6382, 0.4508], ["H", "2i", 0.0298, 0.3379, 0.1945], ["H", "2i", 0.1228, 0.771, 0.3127], ["H", "2i", 0.1518, 0.4296, 0.2516], ["H", "2i", 0.226, 0.903, 0.9482], ["H", "2i", 0.2285, 0.5556, 0.1088], ["H", "2i", 0.2664, 0.9394, 0.4554], ["H", "2i", 0.3136, 0.3833, 0.7285], ["H", "2i", 0.3371, 0.0824, 0.3173], ["H", "2i", 0.337, 0.204, 0.0081], ["H", "2i", 0.339, 0.735, 0.9263], ["H", "2i", 0.4198, 0.5039, 0.7737], ["H", "2i", 0.427, 0.344, 0.4348], ["H", "2i", 0.432, 0.066, 0.1782], ["O", "2i", 0.0407, 0.0269, 0.1815], ["O", "2i", 0.1239, 0.7485, 0.6248], ["O", "2i", 0.2096, 0.2138, 0.9745], ["O", "2i", 0.2826, 0.4789, 0.9354], ["O", "2i", 0.4439, 0.4209, 0.3837], ["N", "2i", 0.3615, 0.2254, 0.5345], ["N", "2i", 0.3767, 0.8364, 0.9249], ["N", "2i", 0.4127, 0.9119, 0.8381]]}}, "values": {"formation_energy_eV_per_atom": -0.381, "energy_above_hull_meV_per_atom": 186, "cohesive_energy_eV_per_atom": 4.75, "band_gap_eV": 3.32, "gap_is_direct": false, "least_direct_gap_eV": 3.33, "density_g_per_cm3": 1.52, "volume_Å3_per_atom": 8.65, "magnetic_order": "none", "covalent_groups_of_non_metals_per_formula_unit": {"C5H8O4": 1, "C6H7N3O": 1}, "dimensions_of_bonding": 0, "is_polar": false, "nearest_neighbours_Å": {"H–N": 1.02, "H–O": 1.03, "C–H": 1.08, "C–O": 1.22, "C–N": 1.33, "C–C": 1.38}, "neighbours": {"C1, C2 and C8": "2 H at 1.09 to 1.10 Å (105 to 107° apart) and 2 C at 1.50 to 1.52 Å (C–C–C 113 to 114°)", "C3 and C11": "1 H at 1.08 Å and 2 C at 1.38 to 1.39 Å (C–C–C 118 to 119°)", "C4 and C10": "1 H at 1.08 Å, 1 N at 1.33 to 1.34 Å and 1 C at 1.38 to 1.39 Å (N–C–C 122 to 123°)", "C5 and C9": "2 O at 1.22 to 1.32 Å (122 to 124° apart) and 1 C at 1.50 to 1.51 Å", "C6": "1 O at 1.24 Å, 1 N at 1.35 Å and 1 C at 1.49 Å", "C7": "3 C (2 at 1.39 and 1 at 1.49 Å)", "H1, H2, H3, H4, H5, H7, H8, H9, H10 and H13": "1 C at 1.08 to 1.10 Å", "H6": "1 N at 1.02 Å, facing 1 O at 2.33 Å (N–H···O 125°)", "H11 and H14": "1 O at 1.03 to 1.04 Å, facing 1 N at 1.57 to 1.63 Å (O–H···N 173°)", "H12 and H15": "1 N at 1.02 Å, facing 1 O at 1.89 to 1.93 Å (N–H···O 163 to 171°)", "O1, O2 and O4": "1 C at 1.22 to 1.24 Å", "O3 and O5": "1 H at 1.03 to 1.04 Å and 1 C at 1.32 Å", "N1": "2 C at 1.33 and 1.34 Å (119° apart)", "N2": "2 H at 1.02 Å (107° apart) and 1 N at 1.41 Å", "N3": "1 H at 1.02 Å, 1 C at 1.35 Å and 1 N at 1.41 Å (C–N–N 121°)"}, "lowest_mixture_of_other_formulas": [{"formula": "(NH4)2CO3·H2O", "space_group": "Pnma", "share_of_atoms": 0.5, "formation_energy_eV_per_atom": -0.855, "structure_is_from": "OQMD"}, {"formula": "C", "share_of_atoms": 0.294}, {"formula": "NH3·H2O", "space_group": "Pbca", "share_of_atoms": 0.206, "formation_energy_eV_per_atom": -0.675}], "energy_above_that_mixture_meV_per_atom": 186}, "measured": ["Measured at 173 K: a = 5.064 Å, b = 8.150 Å, c = 16.311 Å, α = 76.67°, β = 81.84° and γ = 73.05° (Lemmerer et al., CrystEngComm, 2010; COD 7212461). The relaxed volume is 5.8% smaller. In the measured cell, the relaxed fractional coordinates put every atom but H within 0.15 Å of its measured place, and every H within 0.28 Å. A measured place of H is often rough, above all where it was found with X-rays, which hardly see H and put it too near the atom that it is bonded to."], "notes_on_the_results": {"notes": ["DFT reaches this structure both by itself and after a learned potential has taken the relaxation's first steps. No distortion of lower symmetry was looked for, except any that an order of spins or orbitals brings, so the crystal may be unstable against one.", "Its volume ends 6% smaller than in the measured structure from which it began. The calculation leaves out thermal and zero-point expansion.", "The strongest bonds, judged by their lengths, form separate C₅H₈O₄ and C₆H₇ON₃ groups, and the shortest contact between those is H–N at 1.57 Å. Between atoms other than H it is O–N at 2.61 Å.", "No moments survive from a start with parallel spins.", "The band gap is indirect, from a point near k = (0.13, −0.13, 0.2) to the zone-boundary point k = (0.5, 0.5, 0.5). The least direct gap lies at the zone-boundary point k = (0.5, 0.5, 0.5). Here k is in the reciprocal axes of the conventional cell."]}, "run_times": {"relaxation_and_ground_state": ["The learned potential PET-MAD, first guess at the structure, which DFT may not use (68 atoms): 25 s on 4 vCPUs (Intel Xeon).", "r²SCAN+rVV10 single point, 2 runs (68 atoms, 18 k-points, spin-polarised): 22 to 26 s each on 16 vCPUs (AMD EPYC).", "r²SCAN+rVV10 relaxation, 5 runs (68 atoms): from 12 s (24 k-points, 2 steps) to 54 s (18 k-points, 16 steps) on 16 vCPUs, summing to 2.9 min.", "r²SCAN+rVV10 single point with band energies, 2 runs (68 atoms, 24 k-points): 21 s (bands at 54 k-points) and 24 s (bands at 77 k-points) on 16 vCPUs.", "Together these used 73 vCPU-minutes."]}}